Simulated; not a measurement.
{"formula": "CuOsF6", "space_group": "R-3", "property": "band gap", "method": {"name": "HSE06, without phonons or spin–orbit coupling", "program": "dft", "known_error": "In our tests on 44 magnetic insulators of 3d metals, HSE06 missed the measured gap, mostly an edge of absorption, by 0.7 eV on average, and was usually too wide."}, "notes": ["HSE06 with spin–orbit coupling isn't set up here for magnets.", "Spin–orbit coupling, which is left out, may change this gap.", "Coordinates of k are in the reciprocal axes of the conventional cell.", "The remaining notes are on the crystal's structure and ground state.", "The magnetic orders were compared without spin–orbit coupling, which is strong on Os, and can change which is lowest.", "r²SCAN can choose the wrong magnetic order, or give one to a crystal that really has none."], "caution": "The crystal's structure or ground state is in some doubt; see the notes after the results.", "structure": {"cell": {"a": 5.016, "c": 13.978}, "sites": [["Cu", "3a", 0, 0, 0], ["Os", "3b", 0, 0, 0.5], ["F", "18f", 0.0161, 0.3635, 0.247]], "relaxed_in": "r²SCAN", "starting_structure": "a calculated one, made by putting other elements into a structure from the Materials Project or the Crystallography Open Database and relaxing it with the learned potential PET-OMat"}, "values": {"band_gap_eV": 0.46, "gap_type": "direct", "valence_top_at": "zone-boundary point k = (0.5, 0, 0.5)", "conduction_bottom_at": "zone-boundary point k = (0.5, 0, 0.5)", "least_direct_gap_eV": 0.46, "band_gap_with_spin_orbit_eV": null}, "ground_state": {"method": "r²SCAN", "program": "dft", "energy_above_hull_meV_per_atom": 9, "band_gap_eV": 0.09, "band_gap_with_spin_orbit_eV": 0.0, "magnetic_order": "ferromagnetic"}, "notes_on_the_results": {"notes": ["Both edges belong to the minority spin.", "The remaining notes are on the crystal's structure and ground state.", "The Cu and Os ions lie on a symmetry axis and, by a rough count from the net moment, may have their d level partly filled, and no run started from a Jahn–Teller distortion that alternates from ion to ion. So r²SCAN could have missed a gap that needs such a distortion, or an order of the orbitals or charges."]}, "run_times": {"this_property": ["HSE06 single point with band energies, 2 runs (8 atoms, 4×4×4 k-mesh, bands at 7 k-points, spin-polarised): 18 to 19 s each on 16 vCPUs (AMD EPYC).", "PBEsol+U single point (8 atoms, 3×3×3 k-mesh, spin-polarised): 5 s on 4 vCPUs (AMD EPYC).", "HSE06 single point (8 atoms, 4×4×4 k-mesh, spin-polarised): 11 s on 16 vCPUs (AMD EPYC).", "Together these used 13 vCPU-minutes."]}}